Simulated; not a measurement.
{"property": "capture of carriers at a defect's level", "host": "Hf₀.₅Zr₀.₅O₂ in hafnia's polar orthorhombic form, with Hf and Zr in alternate (001) planes", "formula": "HfZrO4", "space_group": "Pc", "defect": "Si on a site of Hf next to an interstitial O", "symbol": "Si_Hf–O_i", "level": "(0/-1)", "method": "Every value is calculated by DFT, and not measured, in our plane-wave PAW DFT code. Each is under its method's name: the screened hybrid HSE06; DD-r²SCAN, which is r²SCAN with a share of 1/ε∞ = 0.205 of unscreened exact exchange; the middle-range hybrid HISS; or plain r²SCAN, whose gap is too narrow. The cell has 144 sites, on r²SCAN's lattice, with one mean-value k-point and smooth cutoffs centred on 510 eV (HSE06 and HISS) and 540 eV (DD-r²SCAN and r²SCAN). Each charge's start came from a search of many sites, shapes and spins in r²SCAN and HSE06, on an earlier build. HSE06 relaxed those starts. To find two states that a downhill path joins, one charge's structure is then given the other charge and relaxed. Each method relaxed both states at those spins, and followed each along the line through the minima, with closed shells kept unpolarised. Lower electronic states were searched for at both minima's structures, and not at the other points. The points take a looser SCF tolerance than the default, which moved a test's energy by under 0.2 meV. Where the carrier leaves its orbital on the defect, the difference of the two curves is extended as a straight line. Levels have Kumagai and Oba's correction (Phys. Rev. B 89, 195205), and count from that method's own band edges. The ions beyond the cell are added, as a second vibration that a point charge displaces, to the relaxation energies, Huang–Rhys factors, light, barriers and cross-sections. Cross-sections follow Alkauskas, Yan and Van de Walle (Phys. Rev. B 90, 075202), on each method's anharmonic curves. All take HSE06's electron–phonon coupling with the bands within 26 meV of the edge, uncorrected for the cell's charge, and a point charge's Sommerfeld factor at HSE06's harmonic mean mass. That analysis is by our own code. There is no spin–orbit coupling, dispersion term, vibrational entropy or narrowing of the gap by vibrations.", "lab_check": {"result": "This kind missed most of the marks that were set before it was compared with measurements. Only its levels passed. The figures are HSE06's, mostly for Si, Ge and GaN, and no gate oxide or silicon nitride was checked.", "levels": "Passed in HSE06 and DD-r²SCAN, and missed in the other two. 55 of 57 were found, and missed by 0.13 eV on average (10% of the gap), and by up to 0.67. DD-r²SCAN's missed by 0.13, HISS's by 0.18 and r²SCAN's by 0.28. Differences within a host missed by 0.14 eV, which is 90% of their mean size, though those over 0.2 eV had the right sign in 93% of pairs. The only three in oxides (Ga₂O₃ and ZnO) were all about 0.4 eV too shallow (34 to 71% of their depth). HSE06's gaps of GaN and AlN are 8% too narrow, and the other hybrids' 5 to 16% too wide. Oxides' gaps may be further off.", "relaxation_energies": "Missed. 20 were too large by 0.17 eV on average (53% of the measured mean), as an offset and not a factor, and the other hybrids' were larger still. In GaN about 0.07 eV of that comes from how the measured ones are defined. Changes within a host were good to 28%, and those over 0.1 eV had the right sign in 96% of pairs. Ten phonon energies were 37% too low, largely as they leave out the ions beyond the cell.", "light": "Missed. All 16 energies were too low, by 0.45 eV on average (17%; DD-r²SCAN's missed by 12% and HISS's by 11%) and by up to 1.3 in ZnO, though changes over 0.2 eV within a host all had the right sign. Ten widths in GaN were within 11% on average, but their order was unreliable.", "cross_sections": "Missed badly. 30 of 44 got a value. The 16 that release under three times their relaxation energy were off by a median factor of 10, and by up to 10⁵. The other 14 were off by a median factor of about 6,000, and by up to 10¹⁰ or more, nearly all too low, as were all 7 at attractive centres.", "barriers": "Missed. The cross-sections' own had a value for only 11, which missed by 0.02 eV on average, or as much as their size. Of the 16 classical barriers on the curves, 8 were under 0.1 eV, and the rest were 0.12 to 2.3 eV. So a high barrier or a small cross-section here doesn't show that the real capture is slow."}, "known_error": "A random sample, of 69 levels of 25 defects, was repeated in HSE06 in a cell about twice as large, at one k-point. In gaps over 2 eV the levels moved by 0.3% of the gap on average, the relaxation energies by 1.5% of their mean and the barriers by 5% of theirs. In narrower gaps those were 1.3%, 7% and 27%, the last mostly in a few cases. Cross-sections typically moved under twofold, but at worst by over 10⁵ (in Ge). By the later, fuller set of those repeats, about one in nine distances between the minima, and one in seven Huang–Rhys factors, moved by 10% or more. Searching 26 crossings in all coordinates changed their barriers by about 20% of their mean, and lowered 5 by over 0.1 eV. In a small cell, VASP's HSE06 repeated 172 sums of the two relaxation energies to 0.3% of their mean in the wider gaps, and to 0.5% in the narrower. In one more it ended in another electronic state, and was 55% higher. A barrier that rests on an extended curve is rough. Searching 61 defects again, with three times the random moves, found a lower state at 7 of their 183 stable charges (4%).", "definitions": "Q is the mass-weighted distance along the straight line from the higher charge's minimum (x = 0) to the lower's (x = 1). A charge's relaxation energy is its energy at the other's structure above its own minimum. Its phonon energy is from the cell's curvature along Q about that minimum, and its Huang–Rhys factor counts the phonons in its relaxation. A barrier on the curves is the least classical energy at which the two states meet, with the carrier at its band's edge. Tunnelling or a crossing off the line can make a real activation energy far lower, and a repulsive centre's field adds to it. Marcus's is (released − λ)²/4λ, for the mean relaxation energy λ, where the two are within twofold. A capture is inverted if it releases more than the final charge's relaxation energy. Light's energies are vertical ones, between the level and that band's edge. They're given where they lie in the gap and both charges keep the carrier on the defect, and don't show that it glows. A width is at half height, for a Gaussian. It takes one vibration along the line for all those in the cell, and so is narrower than they would give wherever soft and stiff ones both take part. A cross-section is for direct capture by many phonons alone, into one final structure, and is the coefficient over √(3kT/m), with the density-of-states mass. It leaves out capture through excited or hydrogen-like states, other vibrations, Auger capture and light, so a real one can be far larger. The carrier is taken to be in its band, though many oxides trap holes by themselves. A host's atom between the sites, with an empty site beside it, has sometimes just swung aside by about 1 Å, with its bonds whole. A small v is a vacancy.", "notes_with_values_in_HSE06_unless_they_name_another_method": ["In this host HSE06 traps a hole with no defect, about 0.35 eV from its band's edge. So a defect binds one only by as much as its level is deeper than that.", "Some of these results are doubtful; see the notes after them."], "band_gap_eV": {"HSE06": 5.62, "DD-r²SCAN": 6.33, "HISS": 6.49, "r²SCAN": 4.47}, "level_above_valence_band_eV": {"HSE06": 2.63, "DD-r²SCAN": 2.85, "HISS": 3.3, "r²SCAN": 1.6}, "distance_between_the_minima_u½Å": {"HSE06": 3.18, "DD-r²SCAN": 3.16, "HISS": 3.14, "r²SCAN": 3.25}, "longest_move_of_an_atom_Å": {"HSE06": 0.38, "DD-r²SCAN": 0.38, "HISS": 0.39, "r²SCAN": 0.39}, "part_of_each_relaxation_energy_from_ions_beyond_the_cell_eV": 0.29, "states": [{"charge": 0, "net_spin_μB": 0, "structure_in_HSE06": "One Si lies 0.41 Å from a 7-fold site of Hf, with 6 O at 1.72 to 1.95 Å. One O lies 0.94 Å from a 4-fold site of O, with 1 O at 1.42 Å, 1 Si at 1.89 Å and 2 Zr at 2.19 to 2.34 Å. Those two atoms are 1.89 Å apart.", "relaxation_energy_eV": {"HSE06": 2.56, "DD-r²SCAN": 2.6, "HISS": 3.1, "r²SCAN": 1.79}, "phonon_energy_meV": {"HSE06": 68, "DD-r²SCAN": 68, "HISS": 75, "r²SCAN": 60}, "Huang_Rhys_factor": {"HSE06": 37.0, "DD-r²SCAN": 37.0, "HISS": 41.0, "r²SCAN": 29.0}}, {"charge": -1, "net_spin_μB": 1, "structure_in_HSE06": "One O lies between the sites, with 1 Si at 1.75 Å, 4 O at 1.98 to 2.49 Å and 2 Zr at 2.14 to 2.29 Å. One Si lies 0.36 Å from a 7-fold site of Hf, with 6 O at 1.74 to 2.01 Å. Those two atoms are 1.75 Å apart.", "relaxation_is_a_rough_one_from_an_extended_curve_in": "HSE06, DD-r²SCAN, HISS and r²SCAN", "relaxation_energy_eV": {"HSE06": 4.02, "DD-r²SCAN": 4.11, "HISS": 4.46, "r²SCAN": 3.6}, "phonon_energy_meV": {"HSE06": 46, "DD-r²SCAN": 46, "HISS": 48, "r²SCAN": 42}, "Huang_Rhys_factor": {"HSE06": 85.0, "DD-r²SCAN": 86.0, "HISS": 89.0, "r²SCAN": 83.0}}], "electron_capture": {"reaction": "Si_Hf–O_i(0) + e⁻ → Si_Hf–O_i(-1)", "centre": "neutral", "energy_released_eV": {"HSE06": 2.99, "DD-r²SCAN": 3.49, "HISS": 3.2, "r²SCAN": 2.87}, "barrier_rests_on_an_extended_curve_in": "HSE06, DD-r²SCAN, HISS and r²SCAN", "barrier_on_the_curves_eV": {"HSE06": 0.07, "DD-r²SCAN": 0.03, "r²SCAN": 0.04}, "Marcus's_barrier_eV": {"HSE06": 0.01, "DD-r²SCAN": 0.0, "HISS": 0.02}, "absorbed_light_that_frees_the_carrier_eV": {"HSE06": 5.55, "DD-r²SCAN": 6.08, "HISS": 6.29}, "direct_multiphonon_cross_section_at_300_K_cm²": {"HSE06": 2.9e-16, "DD-r²SCAN": 1.2e-15, "HISS": 1.4e-16, "r²SCAN": 8.4e-16}, "its_range_among_the_hybrids_in_decades": 0.9, "in_HSE06": {"coupling_eV_per_u½Å": 0.014, "coupling_taken_at": "Si_Hf–O_i(-1)", "Sommerfeld_factor_at_300_K": 1.0, "coefficient_at_300_K_cm³_per_s": 2.5e-09, "cross_section_cm²": {"150 K": 3.1e-16, "450 K": 3.1e-16}, "its_activation_energy_near_300_K_eV": 0.0}}, "hole_capture": {"reaction": "Si_Hf–O_i(-1) + h⁺ → Si_Hf–O_i(0)", "centre": "attractive", "energy_released_eV": {"HSE06": 2.63, "DD-r²SCAN": 2.85, "HISS": 3.3, "r²SCAN": 1.6}, "barrier_on_the_curves_eV": {"HSE06": 0.0, "DD-r²SCAN": 0.02, "HISS": 0.01, "r²SCAN": 0.02}, "Marcus's_barrier_eV": {"HSE06": 0.03, "DD-r²SCAN": 0.02, "HISS": 0.02}, "emitted_light_eV": {"HSE06": 0.07, "DD-r²SCAN": 0.25, "HISS": 0.2}, "no_cross_section": "No usable electron–phonon coupling was obtained."}, "agreement_between_methods": {"the_level_lies": {"in the gap's lower half": "HSE06, DD-r²SCAN and r²SCAN", "in the gap's upper half": "HISS"}, "the_lower_barrier_on_the_curves_is": {"the hole's": "HSE06 and HISS", "neither, within 0.05 eV or both too high": "DD-r²SCAN and r²SCAN"}, "the_electron's_capture_is": {"not inverted": "HSE06, DD-r²SCAN, HISS and r²SCAN"}, "the_hole's_capture_is": {"inverted": "HSE06, DD-r²SCAN and HISS", "not inverted": "r²SCAN"}, "range_of_λ_among_the_hybrids_as_percent_of_its_mean": 14}, "atoms_in_HSE06": {"orbital_that_takes_the_carrier": "By Löwdin's projections at x = 0.5 and one k-point, which can make like atoms differ, it has 42% on O1 (mostly p) and 41% on O2 (mostly p), and 1% on the half of the atoms that is furthest from the defect.", "bonds_and_near_distances_that_change_most_Å_from_0_to_-1": ["O1–O2 1.423 → 1.980", "O1–Si1 1.890 → 1.752", "Zr2–O2 2.339 → 2.201", "Zr1–O12 2.119 → 2.232", "Zr2–O13 2.344 → 2.453", "Zr2–O11 2.032 → 2.129"], "columns": "atom | place at x = 0, in Å from the defect's middle | move to x = 1, in Å | moments at x = 0 and 1, in μB | Bader charges likewise", "nearest_atoms": ["O1 | 0.09 0.49 -0.80 | -0.15 -0.17 0.00 | 0.00 0.46 | -0.78 -1.14", "Si1 | -0.09 -0.49 0.80 | -0.04 -0.01 -0.06 | 0.00 0.01 | 3.28 3.28", "O2 | 1.03 1.56 -0.85 | 0.27 0.18 -0.20 | 0.00 0.43 | -0.72 -1.05", "O3 | 0.24 -1.28 2.29 | -0.02 0.03 -0.02 | 0.00 0.00 | -1.51 -1.51", "O4 | -1.05 -1.69 -0.01 | -0.01 -0.11 0.04 | 0.00 0.03 | -1.53 -1.51", "O5 | -1.44 0.57 1.54 | -0.04 -0.01 0.00 | 0.00 0.00 | -1.48 -1.48", "O6 | 1.45 -1.21 0.00 | 0.00 -0.02 0.01 | 0.00 0.00 | -1.47 -1.46", "O7 | 1.01 0.90 1.60 | -0.02 0.04 -0.02 | 0.00 0.00 | -1.45 -1.44", "Zr1 | -0.73 2.12 -2.02 | 0.09 -0.07 0.09 | 0.00 0.00 | 2.74 2.75", "Zr2 | 1.98 -0.27 -1.95 | -0.09 0.06 0.07 | 0.00 0.00 | 2.74 2.75", "O8 | -2.25 1.07 -1.00 | -0.04 0.05 -0.02 | 0.00 0.01 | -1.30 -1.29", "O9 | 0.99 1.04 -3.30 | -0.02 -0.02 -0.05 | 0.00 0.00 | -1.38 -1.38", "O10 | 0.31 -1.33 -2.82 | 0.00 -0.03 -0.03 | 0.00 0.00 | -1.35 -1.35", "Hf1 | 2.48 2.16 0.60 | 0.00 0.00 -0.04 | 0.00 0.02 | 2.77 2.76", "O11 | 2.88 -1.91 -2.74 | 0.00 0.01 0.03 | 0.00 0.00 | -1.36 -1.38", "O12 | -2.35 3.18 -2.87 | 0.03 0.00 0.01 | 0.00 0.00 | -1.36 -1.36", "O13 | 3.63 0.74 -3.28 | 0.01 0.03 -0.01 | 0.00 0.00 | -1.38 -1.38"]}, "curves_in_HSE06": {"columns": "x | Q in u½Å | the cell's energy in eV above its own minimum, of Si_Hf–O_i(0) | of Si_Hf–O_i(-1). Brackets mark a point that the curve leaves out, as one charge's electrons are changing their state there or before it, and a dash one that wasn't obtained.", "points": ["-0.54 | -1.73 | 2.652 | (5.636)", "-0.43 | -1.35 | 1.443 | (4.433)", "-0.30 | -0.95 | 0.632 | (3.627)", "-0.19 | -0.60 | 0.229 | (3.227)", "0.00 | 0.00 | 0.000 | (2.995)", "0.25 | 0.80 | 0.272 | 2.003", "0.50 | 1.59 | 0.882 | 0.795", "0.75 | 2.39 | 1.599 | 0.176", "1.00 | 3.18 | 2.276 | 0.000", "1.22 | 3.87 | 2.794 | 0.107", "1.52 | 4.85 | 3.453 | 0.549", "1.88 | 5.97 | (4.226) | 1.329", "2.32 | 7.40 | – | 2.527"]}, "host_crystal": {"primitive_cell_Å": ["0.0000 5.0511 0.0000", "-0.0077 0.0000 5.0781", "5.2654 0.0000 -0.0080"], "supercell_matrix": [[-2, 1, -1], [1, -2, -1], [-1, -2, 1]], "nearest_image_Å": 12.5, "means_over_directions_in_r²SCAN": {"optical_permittivity": 4.88, "static_permittivity": 23.6, "mean_longitudinal_optical_phonon_meV": 83}, "masses_of_one_band_and_valley_in_HSE06": {"electron": {"density_of_states": 1.8, "harmonic_mean": 1.8}, "hole": {"density_of_states": 2.5, "harmonic_mean": 1.7}}}, "notes_on_the_results": {"notes_with_values_in_HSE06_unless_they_name_another_method": ["This Si_Hf–O_i(0) lies 0.33 eV above the lowest that was found at that charge, and so is metastable. The level between the two charges' lowest states is at 2.95 eV from the valence band's edge.", "At the other charge's structure Si_Hf–O_i(0) has a lower electronic state than the one whose values are given: by 0.09 eV in HSE06 (net spin 0 μB), 0.22 eV in DD-r²SCAN (net spin 0 μB) and 0.34 eV in HISS (net spin 0 μB).", "Si_Hf–O_i(-1) is never the lowest charge (a negative U), by at least 0.65 eV: 0 and -2 are equal at 2.30 eV from the valence band's edge."]}, "run_times": ["HSE06 relaxation and search for lower electronic states in our DFT code, 4 runs (145 atoms): 28 to 86 s each on one H100.", "HSE06 in our DFT code: both charges' relaxations, the points of both curves, and the searches for lower electronic states (145 atoms): 271 s on one H100.", "HSE06 relaxation of the perfect supercell, and band edges in the primitive cell, in our DFT code (144 atoms): 24 s on one H200.", "HSE06 electron–phonon couplings with the band edges in our DFT code (145 atoms): 112 s on one H100.", "DD-r²SCAN in our DFT code: both charges' relaxations, the points of both curves, and the searches for lower electronic states (145 atoms): 298 s on one H100.", "DD-r²SCAN relaxation of the perfect supercell, and band edges in the primitive cell, in our DFT code (144 atoms): 24 s on one H200.", "HISS in our DFT code: both charges' relaxations, the points of both curves, and the searches for lower electronic states (145 atoms): 325 s on one H100.", "HISS relaxation of the perfect supercell, and band edges in the primitive cell, in our DFT code (144 atoms): 34 s on one H200.", "r²SCAN in our DFT code: both charges' relaxations, the points of both curves, and the searches for lower electronic states (145 atoms): 1,441 s on 32 vCPUs (AMD EPYC 9755).", "r²SCAN relaxation of the perfect supercell, and band edges in the primitive cell, in our DFT code (144 atoms): 17 s on 32 vCPUs (AMD EPYC)."]}